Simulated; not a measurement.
{"title": "A matched pair for the selective deposition of Mo: Mo(cht)(CO)₃, with Hacac as the inhibitor, on Mo(110) and on Si₃N₄", "precursor": "Mo(cht)(CO)₃ [tricarbonyl(cycloheptatriene)molybdenum]", "inhibitor": "Hacac [acetylacetone (enol)]", "co-reactant": "H₂ [hydrogen]", "series": ["Selective deposition: each precursor, after Hacac [acetylacetone (enol)], on two surfaces. The first is bare Mo(110), and the second is amorphous Si₃N₄ with 4.3 NH₂ and 4.3 NH per nm²", "Selective deposition: Mo(cht)(CO)₃ [tricarbonyl(cycloheptatriene)molybdenum], after each inhibitor, on two surfaces. The first is bare Mo(110), and the second is amorphous Si₃N₄ with 4.3 NH₂ and 4.3 NH per nm²"], "method": "Plane-wave PAW DFT, on periodic slabs. Learned potentials quenched any glass and proposed the poses and paths, and r²SCAN+rVV10 refined the lowest, so it gives the structures, bond lengths and charges. The other functionals' energies are single points on those structures, with hybrids only where the slab has a gap. A lower pose or path may exist, and only a few sorts of first reaction were searched. On a layer those were up to three sorts at what is left of the surface, and one attack on the inhibitor.", "known_errors": "Such calculations failed our test of whether they predict a measured selectivity. A kinetic rule, which we fixed beforehand, turned their energies into a call of growth on one surface, on the other, or with no selectivity. It was right for 22 of 50 published cases (44%), where always saying “no selectivity” is right for 25. Of the 25 selective cases it got 6 and had 3 backwards, and it called 9 of the other 25 selective. Where all the functionals agreed it was right for 19 of 38. On 24 further cases it got 11, as does that same guess. This tests the slabs, the energies and that rule together, and says nothing of any one energy's accuracy. The simpler comparisons of rates that are given here weren't tested themselves, and neither they nor the methods' agreement should be read as a forecast of whether or where a film grows. Each surface is one small, ideal patch, which is taken to stay as it is. A rate is that of the most reactive site that was found, however scarce, so a face with few such sites can seem as reactive as one with many. Steps, grain boundaries, dirt, later reactions, the precursor's decomposition in the gas and the growth of nuclei are left out, so a ratio of first steps' rates isn't a film's selectivity. This method's transition states missed our check against measurements: r²SCAN+rVV10 put 18 of 19, mostly of small molecules on silicon and metals, lower against the gas than experiments do, and was off by 0.38 eV on average (76% of their mean size, or 3.7 decades in a rate at 250 °C), and rev-vdW-DF2 by 0.30 eV (59%). A second check judged r²SCAN+rVV10's mean errors by pass marks that we fixed beforehand. Its measurements are mostly of small molecules, and its desorptions mostly of weakly bound ones, near 200 K. The 55 free-energy barriers to desorption from metals were 22% off, mostly too high, which passes, but is no better than guessing one value for all (rev-vdW-DF2 was 30% off, mostly too low, and misses). Without Au and Ag r²SCAN+rVV10's error is 32%, which would miss. The 31 on bare oxides and graphite were 18% off, which passes (rev-vdW-DF2 was 29% off, and misses). The 20 prefactors of desorption were 1.5 decades off, mostly too high, which only just passes, but is no better than guessing one value for all. The 16 free-energy barriers to a first reaction on metals were 26% off, mostly too low, which misses (rev-vdW-DF2 was 26% off, mostly too low, and misses). The 14 free-energy barriers to a layer's decomposition on metals were 51% off, mostly too high, which misses, and is no better than guessing one value for all (rev-vdW-DF2 was 50% off, and misses). The worst was four times too high, in a perfect layer that left its fragments no free site, and 3 more layers gave no value. The 10 chances that a precursor reacts at a collision were 4.2 decades off, too high in 8, which misses, and is no better than guessing one value for all (rev-vdW-DF2 was 4.0 decades off, too high in 8, and misses). About half of those references are our estimates from the dose that saturates a face, whereas the calculation is for its best site. The 12 chances that H₂ or CH₄ reacts at a collision with a metal were 1.6 decades off, too high in 12, which passes (rev-vdW-DF2 was 1.0 decades off, too high in 10, and passes). The 43 full layers' densities were 27% off, which misses. On metals the outcome was right for 42 of 43 molecules that react on heating, and 18 of 27 that leave whole, which misses. Another 5 of its slowest cases hadn't ended. No rate was checked for a precursor of Mo, Ru or Hf, on a native oxide, or for any precursor on a layer. The Si₃N₄ slab isn't in its lowest form. The values here count from the slab as it was prepared, unless they say otherwise.", "definitions": "Energies are electronic ones, in eV, with no zero-point term. A binding energy, a top and a reaction energy count from the surface and the molecule apart, and are negative where they lie lower. A reaction's top is its highest saddle, or what stands in for one, and its products may lie higher still. Its barrier is that top above the whole molecule's bound state, as it's given. No barrier was searched between that state and the gas or a path's start, so the desorption barrier is taken as the binding's size. A reaction's values are those of the site where its path was followed, and its product may lie lower at another. A table of the fastest reaction's rates takes each method's own fastest at each temperature. But on a layer each reaction's way in from the gas was followed too, and gives the top where it's the harder step. A layer's loss counts from the intact layer, with any co-reactant apart. It's that of one of the better-held molecules, so a weaker one may go sooner, and the last ones later. A method that has no value for it is given r²SCAN+rVV10's in the fates. Those and the uptakes are a freshly dosed layer's, before any co-reactant. A star marks what is bound to the surface, and ·H a molecule or ligand that has taken up a hydrogen.", "rates": {"about": "Rates are by transition-state theory, from each named method's energies on r²SCAN+rVV10's structures, with a value for each temperature. The spread is the range of the methods' logarithms. rev-vdW-DF2 and optB88-vdW are close kin, so their agreement shows little. Gases are ideal, with their translation, rigid rotation, symmetry number and spin. Calculated vibrations are r²SCAN+rVV10's harmonic ones, of the whole molecule and of the surface's light atoms that it engages. A small imaginary one counts as real, and any under 50 cm⁻¹ is raised to that. Estimated vibrations come from a rule of ours, which turns a gas's rigid motions into soft vibrations and is fitted to calculated ones, so their prefactors are only typical ones. On 919 calculated states, most of them outside that fit, it misses the free energy's thermal part by 12% on average (about 13-fold in a rate at 280 °C), and by far more with bulky ligands, so it's shifted to match a like calculated state where there is one. For a bulky precursor that is bonded or reacting on an insulator's layer, that shift instead comes from fits of ours to how tightly its structure is held, made on about 4,000 calculated states. With each face left out in turn, they miss those states' thermal part by 5% on average (about threefold in a rate at 250 °C). They're less sure in the most crowded states, and at a top that is no saddle. On a conductor's layer the same fits are used, and are less sure, since they were made on insulators. They're corrected there by half of their mean miss on the clean face, for that precursor or else for others. Every site is taken to cover 0.2 nm², to match the calculated one, to ignore its neighbours and to trap each molecule that strikes it while it's empty. Desorption follows from that by detailed balance. “At once” marks a constant over kT/h, about 10¹³ s⁻¹, where this theory fails and no spread is given. A reaction's rate is how fast an unreacted site is converted for good, if that were its only reaction. A product can fall back until its by-product leaves, or until a further step uses it up, which is assumed to take a second. Only the time that a site spends unreacted is counted, so a rate can exceed that step's. A layer's group that leaves as a molecule counts as lost only once it's in the gas. An H atom that splits off an arriving molecule on a metal is assumed not to return. The rate includes the wait for a molecule, so it can't exceed the collisions, and methods that all reach that limit may still differ on the barrier. Tunnelling, other conformers and a weakly bound molecule's free gliding are left out, so the spread isn't the whole error. These are single steps on an ideal face, and not rates of growth.", "celsius": [150, 250, 350], "pressures_Pa": {"precursor": 10, "inhibitor": 100, "co-reactant": 100}}, "surfaces": {"Mo(110)": {"is": "bare Mo(110)", "work_function_eV": {"r²SCAN+rVV10": 4.74}}, "Si₃N₄": {"is": "amorphous Si₃N₄ with 4.3 NH₂ and 4.3 NH per nm²", "note": "This is one patch of 1.2 nm² of one glass, whose sites differ from each other and from other patches'. Its top has tetrahedra that share an edge, which may be unusually reactive.", "slab's_band_edges_from_the_vacuum_eV": {"r²SCAN+rVV10": {"highest_filled": -4.53, "lowest_empty": -0.76}, "HSE06-D3(BJ)": {"highest_filled": -5.15, "lowest_empty": -0.75}}}}, "precursor_on_the_clean_surfaces": {"Mo(110)": {"cell": "1.12 nm², 64 atoms before the gas, 3×3 k-points and 540 eV", "doubts": ["Some of these results are doubtful; see the notes after them."], "whole_molecule": {"held_by": "4 bonds between its Mo and the face's Mo, 10 bonds between its C and the face's Mo and 4 bonds between its O and the face's Mo", "shortest_distances_Å": {"its Mo to the face's Mo": 2.72, "its C to the face's Mo": 2.2, "its O to the face's Mo": 2.12}, "its_most_stretched_bond": "Mo–C, by 48%", "bader_charge_of_the_bound_molecule_e": -2.9, "binding_energy_eV": {"r²SCAN+rVV10": -5.95, "rev-vdW-DF2": -5.33, "optB88-vdW": -4.95, "spread": "1.00 eV (17%)"}, "vibrations": "calculated", "desorption": {"log10_prefactor_per_second_at_250_C": 20.7, "log10_rate_constant_per_second": {"r²SCAN+rVV10": [-52.1, -38.1, -28.7], "rev-vdW-DF2": [-44.7, -32.1, -23.7], "optB88-vdW": [-40.2, -28.5, -20.6], "spread": [11.9, 9.6, 8.1]}}}, "fastest_reaction_by_r²SCAN+rVV10_at_250_C": {"equation": "Mo(cht)(CO)₃ → Mo(cht)(CO)₂* + CO*", "doubts": ["Some of these results are doubtful; see the notes after them."], "sort": "scission of its Mo–CO bond", "lengths_at_its_top_Å": {"Mo–C, parting": 2.58}, "bader_charge_of_the_gas's_atoms_at_its_end_e": -3.26, "barrier_eV": {"r²SCAN+rVV10": 0.34, "rev-vdW-DF2": 0.39, "optB88-vdW": 0.3, "spread": "0.09 eV (26%)"}, "top_eV": {"r²SCAN+rVV10": -5.6, "rev-vdW-DF2": -4.94, "optB88-vdW": -4.64, "spread": "0.96 eV (17%)"}, "reaction_energy_eV": {"r²SCAN+rVV10": -6.26, "rev-vdW-DF2": -5.57, "optB88-vdW": -5.29, "spread": "0.97 eV (15%)"}, "vibrations": "calculated", "log10_prefactor_per_second_at_250_C": 12.4, "notes_on_the_results": {"doubts": ["By r²SCAN+rVV10 at 250 °C its product mostly falls back, so its rate rests on the assumed further step, and would be higher if that is quicker, as when its parts move apart on the metal or one of them desorbs.", "One of its bonds parts where no saddle was located, so its saddle is that of another stage.", "Its reaction energy is that of a lower form of the product, to which no way was calculated."]}}, "log10_rate_of_the_fastest_reaction_per_site_per_second": {"r²SCAN+rVV10": [2.4, 2.0, 1.6], "rev-vdW-DF2": [1.5, 1.2, 1.0], "optB88-vdW": [2.7, 2.2, 1.8], "spread": [1.2, 1.0, 0.8]}, "notes_on_the_results": {"doubts": ["The bound molecule has a bond far longer than in the gas (Mo–C, by 48%), so it's only loosely called whole. Its binding, and the barriers that count from it, are those of a molecule that has already opened or partly come apart."]}}}, "inhibitor_on_the_clean_surfaces": {"Mo(110)": {"cell": "1.12 nm², 64 atoms before the gas, 3×3 k-points and 540 eV", "whole_molecule": {"held_by": "2 bonds between its O and the face's Mo and 6 bonds between its C and the face's Mo", "shortest_distances_Å": {"its O to the face's Mo": 2.04, "its C to the face's Mo": 2.22}, "its_most_stretched_bond": "C–O, by 10%", "bader_charge_of_the_bound_molecule_e": -1.25, "binding_energy_eV": {"r²SCAN+rVV10": -2.92, "rev-vdW-DF2": -2.55, "optB88-vdW": -2.43, "spread": "0.49 eV (17%)"}, "vibrations": "calculated", "desorption": {"log10_prefactor_per_second_at_250_C": 20.3, "log10_rate_constant_per_second": {"r²SCAN+rVV10": [-14.8, -8.1, -3.6], "rev-vdW-DF2": [-10.4, -4.5, -0.5], "optB88-vdW": [-9.0, -3.3, 0.4], "spread": [5.8, 4.8, 4.0]}}}, "fastest_reaction_by_r²SCAN+rVV10_at_250_C": {"equation": "Hacac → C₅H₇O₂* + H*, by C–H scission", "doubts": ["Some of these results are doubtful; see the notes after them."], "sort": "scission of one of its C–H bonds", "lengths_at_its_top_Å": {"C–H, parting": 1.49}, "bader_charge_of_the_gas's_atoms_at_its_end_e": -1.76, "barrier_eV": {"r²SCAN+rVV10": 0.21, "rev-vdW-DF2": 0.19, "optB88-vdW": 0.23, "spread": "0.04 eV (19%)"}, "top_eV": {"r²SCAN+rVV10": -2.71, "rev-vdW-DF2": -2.35, "optB88-vdW": -2.2, "spread": "0.51 eV (19%)"}, "vibrations": "calculated", "log10_prefactor_per_second_at_250_C": 13.2, "notes_on_the_results": {"doubts": ["Its reaction energy is that of a lower form of the product, to which no way was calculated."]}}, "log10_rate_of_the_fastest_reaction_per_site_per_second": {"r²SCAN+rVV10": [5.4, 5.4, 5.3], "rev-vdW-DF2": [5.4, 5.4, 5.3], "optB88-vdW": [5.4, 5.4, 5.3], "spread": [0.0, 0.0, 0.0]}, "other_reactions": [{"equation": "Hacac → acac* + H*, by O–H scission"}]}, "Si₃N₄": {"cell": "1.16 nm², 105 atoms before the gas, 1×1 k-points and 540 eV", "whole_molecule": {"held_by": "2 hydrogen bonds between its O and the face's H", "shortest_distances_Å": {"its O to the face's H": 2.11}, "bader_charge_of_the_bound_molecule_e": 0.0, "binding_energy_eV": {"r²SCAN+rVV10": -0.72, "rev-vdW-DF2": -0.67, "optB88-vdW": -0.85, "HSE06-D3(BJ)": -0.76, "ωB97M-V": -0.76, "spread": "0.18 eV (25%)"}, "vibrations": "calculated", "desorption": {"log10_prefactor_per_second_at_250_C": 17.4, "log10_rate_constant_per_second": {"r²SCAN+rVV10": [10.2, 11.6, 12.5], "rev-vdW-DF2": [10.8, 12.0, 12.9], "optB88-vdW": [8.6, 10.3, 11.4], "HSE06-D3(BJ)": [9.7, 11.2, 12.2], "ωB97M-V": [9.6, 11.1, 12.1], "spread": [2.2, 1.7, 1.5]}}}, "fastest_reaction_by_r²SCAN+rVV10_at_250_C": {"equation": "NH₂* + Hacac → acac* + NH₃ (one of its paths)", "doubts": ["Its top is the highest structure on the lowest way through all that DFT's search calculated, and may be no true saddle.", "Some of these results are doubtful; see the notes after them."], "sort": "condensation of its O–H with the face's N–H group", "lengths_at_its_top_Å": {"O–H, parting": 1.83, "H–N, forming": 1.02, "Si–O, forming": 1.73}, "barrier_eV": {"r²SCAN+rVV10": 1.0, "rev-vdW-DF2": 1.08, "optB88-vdW": 1.03, "HSE06-D3(BJ)": 1.06, "ωB97M-V": 0.92, "spread": "0.16 eV (16%)"}, "top_eV": {"r²SCAN+rVV10": 0.28, "rev-vdW-DF2": 0.41, "optB88-vdW": 0.19, "HSE06-D3(BJ)": 0.3, "ωB97M-V": 0.15, "spread": "0.26 eV (93%)"}, "reaction_energy_with_the_by_product_in_the_gas_eV": {"r²SCAN+rVV10": -0.43, "rev-vdW-DF2": -0.37, "optB88-vdW": -0.56, "HSE06-D3(BJ)": -0.5, "ωB97M-V": -0.58, "spread": "0.21 eV (49%)"}, "vibrations": "calculated", "log10_prefactor_per_second_at_250_C": 11.9, "notes_on_the_results": {"doubts": ["An approximate top stands in for its transition state, so its rate is rough."]}}, "log10_rate_of_the_fastest_reaction_per_site_per_second": {"r²SCAN+rVV10": [-5.2, -4.3, -3.7], "rev-vdW-DF2": [-6.7, -5.5, -4.7], "optB88-vdW": [-4.1, -3.4, -2.9], "HSE06-D3(BJ)": [-5.5, -4.5, -3.8], "ωB97M-V": [-3.7, -3.1, -2.6], "spread": [3.0, 2.4, 2.1]}, "other_reactions": [{"equation": "Hacac → acac* + H*, by O–H scission, opening one of the face's Si–N bonds", "notes_on_the_results": {"doubts": ["At 250 °C its product mostly falls back."]}}, {"equation": "NH₂* + Hacac → acac* + NH₃ (one of its paths)", "r²SCAN+rVV10": {"top_eV": 0.28, "reaction_energy_with_the_by_product_in_the_gas_eV": -0.04, "the_same_with_the_product_settled_to_a_lower_form_which_the_rates_do_not_use_eV": -0.2}}]}}, "inhibitor_layers": {"Mo(110)": {"form": "a layer of C₅H₇O₂ from Hacac, held by C–Mo and O–Mo bonds (Hacac → C₅H₇O₂* + ½ H₂)", "height_Å": 4.3, "bonds_to_the_face": {"C–Mo": {"for_each_molecule": 4.0, "mean_Å": 2.37}, "O–Mo": {"for_each_molecule": 4.6, "mean_Å": 2.19}}, "share_of_the_face_hidden_from_above": 0.97, "widest_opening_from_above_Å": 0.9, "widest_opening_with_one_missing_Å": 2.8, "energy_of_adding_the_first_eV": {"r²SCAN+rVV10": -3.29, "rev-vdW-DF2": -3.01, "optB88-vdW": -2.99, "spread": "0.30 eV (9%)"}, "loss_by_H₂": {"equation": "C₅H₇O₂* + H₂ → Hacac + H*", "doubts": ["Some of these results are doubtful; see the notes after them."], "reaction_energy_with_the_by_product_in_the_gas_eV": {"r²SCAN+rVV10": 1.3, "rev-vdW-DF2": 1.06, "optB88-vdW": 1.21, "spread": "0.24 eV (18%)"}, "vibrations": "calculated", "log10_rate_per_molecule_per_second": {"r²SCAN+rVV10": [-5.8, -3.1, -1.9], "rev-vdW-DF2": [-5.5, -3.8, -2.6], "optB88-vdW": [-6.2, -4.4, -3.1], "spread": [0.7, 1.3, 1.2]}, "notes_on_the_results": {"doubts": ["The layer is crowded, in that its weakest molecule gains 2.1 eV less than a lone one in r²SCAN+rVV10. Any one molecule's loss can relieve that, so a fast loss may only thin the layer."]}}}, "Si₃N₄": {"form": "a layer of C₅H₇O₂ from Hacac, held by O–Si bonds, in place of some of the face's NH₂ (Hacac + NH₂* → C₅H₇O₂* + NH₃)", "molecules_in_the_cell": 4, "molecules_per_nm2": 3.4, "height_Å": 4.0, "bonds_to_the_face": {"O–Si": {"for_each_molecule": 1.0, "mean_Å": 1.68}}, "hydrogen_bonds": {"the face's N–H to its O": {"for_each_molecule": 1.0, "mean_Å": 2.02}}, "share_of_the_face_hidden_from_above": 0.93, "widest_opening_from_above_Å": 1.2, "widest_opening_with_one_missing_Å": 3.9, "face's_protons_left_in_the_cell": {"N–H": 7}, "energy_of_adding_the_first_eV": {"r²SCAN+rVV10": -0.43, "rev-vdW-DF2": -0.37, "optB88-vdW": -0.56, "HSE06-D3(BJ)": -0.5, "ωB97M-V": -0.58, "spread": "0.21 eV (49%)"}, "notes_on_the_results": {"doubts": ["By r²SCAN+rVV10 this form wouldn't be taken up in 100 s at 100 Pa and then stay for a second, between 100 and 300 °C, so the layer may not form."]}}}, "precursor_on_a_full_layer": {"Mo(110)": {"cell": "1.54 nm², with 158 atoms in the slab and its layer, 2×2 k-points and a cutoff of 540 eV", "whole_molecule": {"held_by": "no bond or hydrogen bond, going by distances", "shortest_distances_Å": {"its H to an inhibitor's H": 2.1}, "height_of_its_Mo_above_the_undisturbed_layer's_highest_heavy_atom_Å": 3.2, "bader_charge_of_the_bound_molecule_e": -0.05, "binding_energy_eV": {"r²SCAN+rVV10": -0.68, "rev-vdW-DF2": -0.58, "optB88-vdW": -0.81, "spread": "0.23 eV (34%)"}, "vibrations": "estimated", "desorption": {"log10_prefactor_per_second_at_250_C": 17.9, "log10_rate_constant_per_second": {"r²SCAN+rVV10": [11.1, 12.4, "at once"], "rev-vdW-DF2": [12.4, "at once", "at once"], "optB88-vdW": [9.6, 11.2, 12.3], "spread": [2.8, null, null]}}}, "fastest_reaction_by_r²SCAN+rVV10_at_250_C": {"equation": "[C₅H₇O₂]* + Mo(cht)(CO)₃ → [C₅H₇O₂]Mo(cht)(CO)₂* + CO, where the inhibitor's group is in square brackets", "doubts": ["Its by-product was started where a simple model of dispersion holds it well, so it may bind more strongly elsewhere on the surface.", "Some of these results are doubtful; see the notes after them."], "sort": "an attack at a lone pair of the inhibitor's O", "lengths_at_its_top_Å": {"Mo–C, parting": 2.57, "Mo–O, forming": 2.26}, "barrier_eV": {"r²SCAN+rVV10": 2.3, "rev-vdW-DF2": 2.26, "optB88-vdW": 2.15, "spread": "0.15 eV (7%)"}, "top_eV": {"r²SCAN+rVV10": 1.61, "rev-vdW-DF2": 1.68, "optB88-vdW": 1.34, "spread": "0.34 eV (21%)"}, "reaction_energy_with_the_by_product_in_the_gas_eV": {"r²SCAN+rVV10": 1.56, "rev-vdW-DF2": 1.58, "optB88-vdW": 1.3, "spread": "0.28 eV (18%)"}, "desorption_barrier_of_the_by_product_eV": {"r²SCAN+rVV10": 0.17, "rev-vdW-DF2": 0.14, "optB88-vdW": 0.21, "spread": "0.07 eV (41%)"}, "vibrations": "estimated", "log10_prefactor_per_second_at_250_C": 12.4, "notes_on_the_results": {"doubts": ["Its saddle wasn't followed down to the reactants and the products."]}}, "log10_rate_of_the_fastest_reaction_per_site_per_second": {"r²SCAN+rVV10": [-20.3, -16.7, -14.3], "rev-vdW-DF2": [-21.1, -17.4, -14.9], "optB88-vdW": [-17.0, -14.1, -12.0], "spread": [4.1, 3.3, 2.9]}}, "Si₃N₄": "It isn't given here, since this layer isn't shown to stay at any of these temperatures, by any of the methods."}, "precursor_on_a_layer_with_one_molecule_missing": {"Mo(110)": {"cell": "1.54 nm², with 144 atoms in the slab and its layer, 2×2 k-points and a cutoff of 540 eV", "not_searched": ["No further reaction was searched, since in the learned potential the precursor reacts freely with the face itself."], "whole_molecule": {"held_by": "bonding of its C to the face's Mo, bonding of its O to the face's Mo, bonding of its Mo to an inhibitor's O and bonding of its Mo to the face's Mo", "shortest_distances_Å": {"its O to the face's Mo": 2.09, "its C to the face's Mo": 2.15}, "height_of_its_Mo_above_the_undisturbed_layer's_highest_heavy_atom_Å": -0.4, "bader_charge_of_the_bound_molecule_e": -1.7, "binding_energy_eV": {"r²SCAN+rVV10": -1.63, "rev-vdW-DF2": -1.21, "optB88-vdW": -1.29, "spread": "0.42 eV (26%)"}, "vibrations": "estimated", "desorption": {"log10_prefactor_per_second_at_250_C": 20.3, "log10_rate_constant_per_second": {"r²SCAN+rVV10": [1.0, 4.7, 7.2], "rev-vdW-DF2": [6.1, 8.8, 10.6], "optB88-vdW": [5.1, 8.0, 10.0], "spread": [5.1, 4.1, 3.4]}}}, "fastest_reaction_by_r²SCAN+rVV10_at_250_C": {"equation": "Mo(cht)(CO)₃ → Mo(cht)(CO)₂* + CO*", "doubts": ["Some of these results are doubtful; see the notes after them."], "sort": "scission of its Mo–CO bond", "vibrations": "estimated", "notes_on_the_results": {"doubts": ["Its energy rises all the way to its products, with no transition state. By r²SCAN+rVV10 at 250 °C its product mostly falls back, so its rate rests on the assumed further step, and would be higher if that is quicker, as when its parts move apart on the metal or one of them desorbs.", "Its own way in had a hump, which isn't counted, since in the learned potential another pose gets to the face more easily. No path between the two was searched."]}}, "log10_rate_of_the_fastest_reaction_per_site_per_second": {"r²SCAN+rVV10": [-3.7, -3.5, -5.3], "rev-vdW-DF2": [-6.3, -8.0, -9.2], "optB88-vdW": [-4.2, -6.3, -7.7], "spread": [2.6, 4.5, 3.9]}}, "Si₃N₄": "It isn't given here, since this layer isn't shown to stay at any of these temperatures, by any of the methods."}, "comparison": {"about": "These are calculated steps on ideal slabs, and no forecast of whether or where a film grows, even where the methods agree. A rule that we built on such steps called 22 of 50 published cases of selective deposition rightly (44%), where always saying “no selectivity” gets 25. What follows comes from the same states as the rates above. The precursor's uptake is how often an empty site gains it for at least a second. Where the bound molecule stays that long, every collision is assumed to count, less any that a calculated saddle before that state turns back. Otherwise it's the collisions times the chance of its likeliest reaction that leaves its central atom there. It has a range where a product can fall back or carry that atom off, or where the whole molecule, if it ignored its neighbours, would fill most sites but leaves within a second, as the further step that uses that state up takes a second or no time. Where r²SCAN+rVV10 has a by-product leave within that second, its calculated exit is the further step, and gives no range. By our own criterion the inhibitor stays where a lone molecule takes the layer's form within 100 s at 100 Pa, and then can't return to the gas within a second. A form that loses an H to a metal, or an acidic one to a bare metallic nitride's N or a metal's adsorbed O (whose hop to the metal is assumed), stays instead unless it's over 0.2 eV uphill in free energy, with that H adsorbed or gone as H₂ at 0.1 Pa, and always where we lack the H's energy. The layer is then taken to be complete, unless heat removes one of its molecules, or takes one over the top of a scission on a metal (other than a β hydrogen's), within a second, which may only thin it, and the precursor then has no rate. Nor has it where a form that wouldn't last crosses such a top, or loses one of two fragments other than H, sooner than it returns to the gas. Otherwise, where no form stays the surface is taken to be clean, though a few molecules may still break there, and where only another form does, whose layer wasn't calculated, the precursor has no rate. A layer is full by our own cut-off on what a further molecule gains, and a missing molecule's site is as it was before the inhibitor came. Further bonds, cross-links and reactions of a molecule's leftover ligands are left out, and only a few sorts of loss were searched. A form that has given off a by-product is assumed not to return, though on a hydroxylated oxide it might, by taking a neighbouring OH's proton.", "the_inhibitor's_fate": {"Mo(110)": {"note": "These leave out its decomposition, which has no calculated rate.", "r²SCAN+rVV10": ["stays unless it decomposes", "stays unless it decomposes", "stays unless it decomposes"], "rev-vdW-DF2": ["stays unless it decomposes", "stays unless it decomposes", "stays unless it decomposes"], "optB88-vdW": ["stays unless it decomposes", "stays unless it decomposes", "stays unless it decomposes"]}, "Si₃N₄": {"r²SCAN+rVV10": ["reacts too slowly to stay", "reacts too slowly to stay", "reacts too slowly to stay"], "rev-vdW-DF2": ["reacts too slowly to stay", "reacts too slowly to stay", "reacts too slowly to stay"], "optB88-vdW": ["reacts too slowly to stay", "reacts too slowly to stay", "reacts too slowly to stay"], "HSE06-D3(BJ)": ["reacts too slowly to stay", "reacts too slowly to stay", "reacts too slowly to stay"], "ωB97M-V": ["reacts too slowly to stay", "reacts too slowly to stay", "reacts too slowly to stay"]}}, "log10_of_the_precursor's_uptake_on_Mo(110)_over_that_on_Si₃N₄": {"without the inhibitor": {"r²SCAN+rVV10": ["6.9 to 13.5", "6.8 to 12.0", "6.7 to 11.0"], "rev-vdW-DF2": ["7.5 to 15.4", "7.3 to 13.5", "7.2 to 12.2"], "optB88-vdW": ["4.8 to 12.3", "5.1 to 11.0", "5.3 to 10.1"], "spread": [3.1, 2.5, 2.1]}}, "at_250_C": {"the inhibitor": "By r²SCAN+rVV10, on Mo(110) the inhibitor stays unless it decomposes, and on Si₃N₄ it reacts too slowly to stay. On Mo(110) the layer's form comes from scission of its O–H bond, but a lone molecule mostly reacts by scission of one of its C–H bonds, from which no way to that form was calculated. On Mo(110) no rate is given for the layer's loss by heat. On Si₃N₄ the inhibitor would react in about 10^4.3 s, so a longer dose or a slightly lower barrier would leave some of it. On Si₃N₄ the inhibitor's own barrier is rough, as its top is no saddle. The film's own surface is like Mo(110), so in this model further doses of the inhibitor would fare on the film as they do there.", "without the inhibitor": "By r²SCAN+rVV10, on Mo(110) the precursor binds by 5.9 eV and stays, and is assumed to be taken up at every collision, which is an upper limit, as any barrier on its way in is left out. On Mo(110) its bound state already has a bond far longer than in the gas, and so is partly reacted. On Si₃N₄ the precursor is taken up by reacting (Mo(cht)(CO)₃ → Mo(cht)(CO)₂* + CO), at about 10^-8 s⁻¹, or at very roughly 10^-3 s⁻¹ if the product of another path (N–H* + Mo(cht)(CO)₃ → N–Mo(CO)₃(cht·H)*), which can fall back, is used up at once. Its calculated uptake is at least tenfold faster on Mo(110) by all 3 methods."}}, "run_times": {"about": "Measured hours of all the calculations that this pair draws on, most of which other records share. A card is a GPU.", "programs": ["dft", "dft", "PET-MAD-S 1.6.0", "simple-dftd3 1.7"], "r²SCAN+rVV10": {"core_hours": 1403.85, "card_hours": 0.48}, "rev-vdW-DF2": {"core_hours": 140.34}, "optB88-vdW": {"core_hours": 142.77}, "HSE06-D3(BJ)": {"core_hours": 3.14, "card_hours": 0.15}, "ωB97M-V": {"core_hours": 14.12, "card_hours": 0.27}, "searches, and other runs": {"core_hours": 503.73, "card_hours": 0.29}}}